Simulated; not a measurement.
{"formula": "Au3Zn5", "space_group": "C2/m", "property": "Bader charges", "method": {"name": "r²SCAN, with Bader's analysis of the density", "program": "our DFT code", "known_error": "In our tests on over 100 crystals, our DFT code's and VASP's mean charges of an element differed by 0.01 e in the median, and by about 0.3 e at most, in perchlorates, where our DFT code's match a calculation with all the electrons."}, "notes": ["Sites are numbered by element in the order of the structure's list, and are given only where an element's atoms differ by 0.05 e or more.", "A Bader charge is not an oxidation state: in a salt it's usually smaller, and in an alloy it also counts how the atoms share the space.", "Our own script averages the atoms' charges, and gives any maximum of the density on a bond between two like atoms of a non-metal or metalloid to those atoms.", "Electrons between the atoms, as in an electride, count as an atom's unless the density has a maximum there.", "The values leave out spin–orbit coupling."], "structure": {"cell": {"a": 5.107, "b": 14.061, "c": 7.435, "beta": 108.53}, "sites": [["Au", "4g", 0, 0.1671, 0], ["Au", "4h", 0, 0.2618, 0.5], ["Au", "4i", 0.3567, 0, 0.6653], ["Zn", "4i", 0.2485, 0, 0.996], ["Zn", "8j", 0.1106, 0.3268, 0.1922], ["Zn", "8j", 0.1493, 0.0959, 0.3467]], "relaxed_in": "r²SCAN", "starting_structure": "a calculated one from the Alexandria database"}, "values": {"mean_charges_e": {"Au": -0.81, "Zn": 0.49}, "charges_of_unlike_sites_e": {"Au1": -0.9, "Au2": -0.65, "Au3": -0.89, "Zn1": 0.42, "Zn2": 0.51, "Zn3": 0.5}, "mean_basin_volumes_Å3": {"Au": 21.2, "Zn": 12.6}}, "ground_state": {"method": "r²SCAN", "program": "our DFT code", "energy_above_hull_meV_per_atom": 23, "magnetic_order": "none"}, "run_times": {"this_property": ["Our DFT code, r²SCAN single point with Bader charges (16 atoms, 375 k-points): 26 s on 16 vCPUs (AMD EPYC)."]}}